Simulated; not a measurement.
{"formula": "ScMnSn", "space_group": "P-62m", "property": "Bader charges", "method": {"name": "r²SCAN, with Bader's analysis of the density", "program": "our DFT code", "known_error": "In our tests on over 100 crystals, our DFT code's and VASP's mean charges of an element differed by 0.01 e in the median, and by about 0.3 e at most, in perchlorates, where our DFT code's match a calculation with all the electrons."}, "notes": ["Sites are numbered by element in the order of the structure's list, and are given only where an element's atoms differ by 0.05 e or more.", "A range is over the atoms of one site, which the magnetic order or its distortion makes unlike.", "A Bader charge is not an oxidation state: in a salt it's usually smaller, and in an alloy it also counts how the atoms share the space.", "Our own script averages the atoms' charges, and gives any maximum of the density on a bond between two like atoms of a non-metal or metalloid to those atoms.", "Electrons between the atoms, as in an electride, count as an atom's unless the density has a maximum there.", "The values leave out spin–orbit coupling.", "The remaining notes are on the crystal's structure and ground state.", "r²SCAN can give a metal moments that are too large, or that the real one lacks, and can choose the wrong order.", "r²SCAN's large moments on Mn made several metals' volumes over 5% too large in our tests."], "caution": "The crystal's structure or ground state is in some doubt; see the notes after the results.", "structure": {"cell": {"a": 7.042, "c": 4.302}, "sites": [["Sc", "3f", 0.429, 0, 0], ["Mn", "3g", 0.763, 0, 0.5], ["Sn", "1a", 0, 0, 0], ["Sn", "2d", "1/3", "2/3", 0.5]], "relaxed_in": "r²SCAN", "starting_structure": "a calculated one from the Open Quantum Materials Database"}, "values": {"mean_charges_e": {"Sc": 1.47, "Mn": 0.13, "Sn": -1.6}, "charges_of_unlike_sites_e": {"Mn": {"from": 0.1, "to": 0.17}, "Sn1": -1.37, "Sn2": -1.72}, "mean_basin_volumes_Å3": {"Sc": 12.8, "Mn": 17.2, "Sn": 31.6}}, "ground_state": {"method": "r²SCAN", "program": "our DFT code", "energy_above_hull_meV_per_atom": 8, "magnetic_order": "antiferromagnetic"}, "notes_on_the_results": {"notes": ["The remaining notes are on the crystal's structure and ground state.", "The crystal lies 8 meV per atom above another structure of this formula, one built by analogy with a form of ScNiSn, in space group Pnma.", "A non-collinear magnetic order, of which none was calculated, is likely to be lower.", "In its magnetic order, a distortion strains the crystal by up to 0.4% and shifts atoms by up to 0.05 Å, which is averaged out in the structure that is given."]}, "run_times": {"this_property": ["Our DFT code, r²SCAN single point with Bader charges (18 atoms, 288 k-points, spin-polarised): 6.9 min on 16 vCPUs (Intel Xeon)."]}}